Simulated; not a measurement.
{"formula": "Tl6SCl4", "space_group": "P4/mnc", "property": "dielectric response", "method": {"name": "r²SCAN perturbation theory for the field, and r²SCAN+rVV10 finite displacements for the vibrations, at 0 K", "program": "dft", "known_error": "In our tests against measurements, in r²SCAN, electronic permittivities of main-group and closed-shell compounds were typically 4% too high (65 crystals), and static ones from 20 to 40 were 16% off (20, mostly measured at room temperature)."}, "notes": ["The indices and the reflectance, at normal incidence, hold well below the gap and above the vibrations, and the polarisability is by Clausius and Mossotti's relation. A single permittivity is a mean over directions, and the single index and the reflectance follow from the mean electronic permittivity. The principal indices are listed lowest first, and the birefringence is their spread.", "Tensors have x along a and y in the plane of a and b, and a Born tensor is that of the atom at its site's listed position, with a row for each direction of the field. An element's sites are numbered in the structure's order.", "The listed frequencies are harmonic, at Γ and transverse, with each degenerate set given once. Stability away from Γ wasn't calculated.", "The values leave out spin–orbit coupling.", "The remaining notes are on the crystal's structure and ground state.", "Without spin–orbit coupling, the gap in r²SCAN+rVV10 of a halide of Tl or Pb is typically about 10% too narrow.", "With spin–orbit coupling a gap in r²SCAN+rVV10 is usually too narrow, so it needn't be nearer the real one than the gap without."], "caution": "Some of these results are doubtful; see the notes after them.", "structure": {"cell": {"a": 8.311, "c": 9.167}, "sites": [["Tl", "4e", 0, 0, 0.3069], ["Tl", "8h", 0.1223, 0.328, 0], ["S", "2a", 0, 0, 0], ["Cl", "8g", 0.1635, 0.6635, 0.25]], "relaxed_in": "r²SCAN+rVV10", "starting_structure": "a calculated one from the Materials Project"}, "values": {"static_permittivity": 23.3, "electronic_permittivity": 6.17, "ionic_permittivity": 17.1, "refractive_index": 2.48, "principal_refractive_indices": [2.433, 2.433, 2.585], "birefringence": 0.152, "reflectance_below_the_gap": 0.182, "electronic_polarisability_Å3_per_formula_unit": 47.8, "static_permittivity_tensor": [[22.2, 0, 0], [0, 22.2, 0], [0, 0, 25.4]], "electronic_permittivity_tensor": [[5.92, 0, 0], [0, 5.92, 0], [0, 0, 6.68]], "born_charges_e": [{"site": "Tl1", "mean": 2.03, "tensor": [[1.81, -0.05, 0], [0.05, 1.81, 0], [0, 0, 2.47]]}, {"site": "Tl2", "mean": 1.95, "tensor": [[1.58, 0.2, 0], [0.18, 2.4, 0], [0, 0, 1.86]]}, {"site": "S", "mean": -3.64, "tensor": [[-3.21, 0.11, 0], [-0.11, -3.21, 0], [0, 0, -4.5]]}, {"site": "Cl", "mean": -2.05, "tensor": [[-2.09, 0.28, -0.11], [0.28, -2.09, 0.11], [-0.14, 0.14, -1.97]]}], "infrared_active_frequencies_cm-1": [27, 31, 38, 43, 46, 60, 78, 79, 90, 111, 136, 187, 189, 202], "permittivity_that_each_adds": [0.0, 0.13, 0.01, 0.01, 0.23, 0.23, 5.24, 2.19, 7.7, 0.09, 0.1, 0.05, 0.47, 0.68], "other_optical_frequencies_cm-1": [17, 28, 33, 34, 36, 38, 39, 40, 44, 49, 51, 61, 62, 64, 64, 66, 81, 85, 88, 91, 93, 93, 104, 111, 112, 123, 129, 131, 149, 150, 153, 197], "highest_polar_longitudinal_frequency_cm-1": 242}, "ground_state": {"method": "r²SCAN+rVV10", "program": "dft", "energy_above_hull_meV_per_atom": 0, "magnetic_order": "none"}, "notes_on_the_results": {"notes": ["Of the 17.1 that the ions add to the mean permittivity, 7.70 comes from the vibration at 90 cm⁻¹ (kinetic energy 82% Cl and 14% Tl), 5.24 from that at 78 cm⁻¹ (89% Cl and 11% Tl) and 2.19 from that at 79 cm⁻¹ (86% Cl and 12% Tl). The lowest vibration that adds 0.1 or more is at 31 cm⁻¹ (99% Tl), and adds 0.13. The polar vibrations' mean frequency, weighted by what each adds and taken over inverse squares, is 83 cm⁻¹.", "The lowest optical vibration's kinetic energy is 91% Tl, and the highest one's 84% S and 11% Cl.", "The lowest frequency is too near zero to tell whether the crystal would distort, since for such a vibration a real one under 20 cm⁻¹ can't be told from an imaginary one.", "The structure's symmetry forbids piezoelectricity."]}, "run_times": {"this_property": ["r²SCAN+rVV10 finite-difference Γ-point phonons with their ground state (22 atoms, 36 k-points): 64 s on 16 vCPUs (AMD EPYC).", "r²SCAN DFPT permittivity and Born charges with their ground state (22 atoms, 36 k-points, 5×5×5 k-mesh for the density and further k-points of its own for the field's response): 1.8 min on 16 vCPUs (AMD EPYC).", "Together these used 45 vCPU-minutes."]}}